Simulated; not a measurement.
{"formula": "SbAsTe3", "space_group": "Pnma", "property": "effective masses", "method": {"name": "r²SCAN+rVV10 without spin–orbit coupling or phonons, as the bare bands' conductivity masses, averaged over each edge's carriers at 300 K", "program": "The DFT code and BoltzTraP2 26.3.1", "known_error": "In our tests against HSE06 with spin–orbit coupling, r²SCAN's mean masses were 8% off for the electrons of 12 semiconductors and 13% off for the holes of nine, which were mostly too light."}, "notes": ["A carrier's mass is the harmonic mean over directions.", "The distance to the next band is the least at one k-point, among the states within 0.1 eV of the edge.", "Spin–orbit coupling on its heavy atoms can change the masses markedly.", "Coordinates of k are in the reciprocal axes of the conventional cell.", "The remaining notes are on the crystal's structure and ground state.", "Without spin–orbit coupling, a narrow gap in r²SCAN+rVV10 of a compound of Sb, Te, Hg or Tl can be too wide as well as too narrow.", "With spin–orbit coupling a gap in r²SCAN+rVV10 is usually too narrow, so it needn't be nearer the real one than the gap without."], "caution": "The crystal's structure or ground state is in some doubt; see the notes after the results.", "structure": {"cell": {"a": 10.208, "b": 4.133, "c": 15}, "sites": [["Sb", "4c", 0.0382, 0.25, 0.1331], ["As", "4c", 0.1446, 0.25, 0.5488], ["Te", "4c", 0.0082, 0.25, 0.3818], ["Te", "4c", 0.1729, 0.25, 0.9683], ["Te", "4c", 0.2939, 0.25, 0.7107]], "relaxed_in": "r²SCAN+rVV10", "starting_structure": "a calculated one from the Alexandria database"}, "values": {"electron_mass_mₑ": 0.19, "electron_masses_by_direction_mₑ": {"along b": 0.088, "along a": 0.23, "along c": 9.8}, "electron_density_of_states_mass_mₑ": 0.75, "effective_density_of_conduction_states_at_300_K_per_cm3": 1.6e+19, "conduction_bottom_at": "near k = (0.5, 0, 0.17)", "distance_to_the_next_conduction_band_eV": 0.0, "hole_mass_mₑ": 0.49, "hole_masses_by_direction_mₑ": {"along b": 0.44, "along a": 0.5, "along c": 0.53}, "hole_density_of_states_mass_mₑ": 1.0, "effective_density_of_valence_states_at_300_K_per_cm3": 2.6e+19, "valence_top_at": "near k = (0, 0.12, 0)", "distance_to_the_next_valence_band_eV": 0.15}, "ground_state": {"method": "r²SCAN+rVV10", "program": "dft", "energy_above_hull_meV_per_atom": 11, "magnetic_order": "none"}, "notes_on_the_results": {"notes": ["Two bands meet at the conduction bottom.", "The remaining notes are on the crystal's structure and ground state.", "The ground state's band edges weren't searched for again with spin–orbit coupling, so its gap with that may be too wide."]}, "run_times": {"this_property": ["r²SCAN+rVV10 single point with band energies, 7 runs (20 atoms, 48 k-points): from 13 s (bands at 2 k-points) to 82 s (bands at 320 k-points) on 16 vCPUs (AMD EPYC), summing to 5.5 min.", "BoltzTraP2, band interpolation and Boltzmann transport (20 atoms, 8 bands, 631 irreducible k-points): 8 s on 4 vCPUs (AMD EPYC).", "Together these used 88 vCPU-minutes."]}}